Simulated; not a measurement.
{"formula": "Rb4Y3PaSe8", "space_group": "R-3m", "property": "orbital make-up of the electronic states", "method": {"name": "r²SCAN+rVV10, with Löwdin's projections of the states", "program": "our DFT code", "known_error": "In our tests on 61 crystals, our DFT code and VASP agreed within 0.05 eV on a centre and 1 point on a share nine times in ten, but another choice of orbitals often changes a share by 10 to 60% of itself, and typically moves a centre by 0.1 eV, or by 0.3 for an early metal's d and 0.7 for a metal's p."}, "notes": ["Our DFT code projects the states on free atoms' orbitals, made orthogonal by Löwdin's method, and our own script averages over energy, so counts and shares are approximate.", "A shell's centre is the mean energy of the middle 80% of its filled states, over all its element's atoms, and its marks are the means around their 10% and 90% points. Its count includes its share of the bonds, so a formally empty shell has one too.", "Energies are from the Fermi level, and states are counted down to −12 eV, or −17 for Rb 4p, Y 4d, Pa 6d and Se 4p. A shell may have gaps between its marks, so its centre is a mean and needn't be a level. Weight in a distant band can pull a mark far out, and the centre too.", "In reality the 5f states of Pa are much changed by spin–orbit coupling and by correlation, which are left out, so their figures are only a rough guide.", "Densities of states are of both spins, and are converged to about 5%, except beside narrow peaks and in dips. Those at the Fermi level are averaged over about 0.1 eV, so beside a steep edge they take in its tail.", "The empty d shell of Rb isn't projected on, though those of Ca, Sr and Ba are. So the other atoms' figures take in part of that weight, and can read up to about a fifth higher than they would beside one of those three.", "The rest of the states lies in shells that aren't named, such as most elements' outer s, or in no orbital, as between the atoms. Most metals' empty p shells aren't projected on, so their neighbours' counts and shares take in part of that weight.", "The d shells of Y and Pa are wide enough to take in part of the neighbours' states, so their weight in the filled states and at the Fermi level can be too high.", "These states are calculated without spin–orbit coupling, which would split Rb 4p and Se 4p.", "The remaining notes are on the crystal's structure and ground state.", "Few compounds of Pa have been made, so a missing competing phase is likelier than usual.", "A partly filled 5f shell has several states in r²SCAN, and a calculation can end in one that is up to 0.1 eV per atom above the lowest, with another gap and another ranking of the magnetic orders.", "r²SCAN+rVV10 can give a metal moments that are too large, or that the real one lacks, and can choose the wrong order."], "caution": "The crystal's structure or ground state is in some doubt; see the notes after the results.", "structure": {"cell": {"a": 8.43, "c": 23.728}, "sites": [["Rb", "3a", 0, 0, 0], ["Rb", "9e", 0.5, 0, 0], ["Y", "9d", 0.5, 0, 0.5], ["Pa", "3b", 0, 0, 0.5], ["Se", "6c", 0, 0, 0.2326], ["Se", "18h", 0.1654, 0.8346, 0.1]], "relaxed_in": "r²SCAN+rVV10", "starting_structure": "a calculated one from the Alexandria database"}, "values": {"filled_shells": {"Rb 4p": {"electrons_per_atom": 6.0, "centre_eV": -12.86, "lower_mark_eV": -13.3, "upper_mark_eV": -12.7}, "Y 4d": {"electrons_per_atom": 1.8, "centre_eV": null, "lower_mark_eV": null, "upper_mark_eV": -2.5}, "Pa 6d": {"electrons_per_atom": 2.3, "centre_eV": null, "lower_mark_eV": null, "upper_mark_eV": -2.9}, "Pa 5f": {"electrons_per_atom": 1.9, "centre_eV": -1.11, "lower_mark_eV": -3.7, "upper_mark_eV": 0.0}, "Se 4p": {"electrons_per_atom": 4.8, "centre_eV": -3.96, "lower_mark_eV": -5.1, "upper_mark_eV": -3.1}}, "states_at_the_fermi_level_per_eV_per_atom": 0.4, "mean_states_per_eV_per_atom_in_ranges_from_the_fermi_level": {"−1.5 to 0 eV": 0.083, "−0.3 to 0 eV": 0.21, "0 to 0.3 eV": 0.42, "0 to 1.5 eV": 0.82}, "shares_at_the_fermi_level_percent": {"Pa 5f": 37, "Y 4d": 34, "Pa 6d": 13, "Se 4p": 6, "the rest": 10}, "states_at_the_fermi_level_per_eV_per_atom_of_its_element": {"Y 4d": 0.73, "Pa 6d": 0.84, "Pa 5f": 2.42, "Se 4p": 0.046}}, "ground_state": {"method": "r²SCAN+rVV10", "program": "our DFT code", "energy_above_hull_meV_per_atom": 20, "magnetic_order": "ferromagnetic", "kind_of_order_is_decided_in_this_method": false}, "notes_on_the_results": {"notes": ["Part of Y 4d lies far down, among the s bands, which pull its lower mark down to −12.3 eV, and can pull its centre too, which comes out at −4.75 eV, so neither is given as a value.", "Part of Pa 6d lies far down, among the s bands, which pull its lower mark down to −14.2 eV, and can pull its centre too, which comes out at −5.54 eV, so neither is given as a value.", "Within 1.5 eV of the Fermi level the density of states, per eV and atom and averaged over about 0.1 eV, is highest (1.68) at +1.30 eV. Unaveraged, it is under 0.002, as in a gap or a very light band, from about −2.58 to −0.53 eV.", "The remaining notes are on the crystal's structure and ground state.", "The ground state's moments on protactinium are the spins alone, without the orbital moments that spin–orbit coupling brings. The real moments on protactinium, and their order, may be quite different, or they may vanish.", "The magnetic order is undecided, since an order that lay near or below parallel spins in rougher runs has no final run on this structure.", "The ground state's Fermi level lies about 0.5 eV above a gap of about 2.1 eV, with 2 electrons between them for every 16 atoms. r²SCAN puts the filled 5f levels of protactinium too high and the empty ones too low, which can close a gap, and then makes its magnetic order unreliable.", "Spin–orbit coupling takes the ground state's density of states at the Fermi level from 0.40 to 0.49 per eV per atom."]}, "run_times": {"this_property": ["Our DFT code, r²SCAN+rVV10 single point with density of states (32 atoms, 60 k-points, 336-point k-mesh for the density of states, spin-polarised): 18 min on 16 vCPUs (Intel Xeon)."]}}